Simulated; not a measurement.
{"series": "On δ-ZnCl₂(100), one Zn atom takes 1 of an anionic ligand in exchange for the surface's halide", "what_changes": "the ligand", "about": "These values are gathered from the members' own records, and the series may have further members that aren't given here. A pair of members is compared in the methods that have both. The methods disagree on it if two put it in opposite orders, each by more than any stated margin, and it's otherwise too close to tell if one is within that margin. Signs are counted likewise. A percentage is null where the mean size is within the margin. Agreement between methods doesn't show that they're right.", "quantities": [{"quantity": "the energy to take up the last ligand from its acid, in eV", "methods_and_checks": ["A model of a step in thermal atomic layer etching. Materials and reagents are varied systematically, so this pair needn't be a known or workable etch. Each value is the energy of its equation's right side less the left, so a large positive one is a very unfavourable step. What isn't in square brackets is a gas. Each gas is the one written molecule, though some would condense or form dimers, as those of Al and Ga do strongly. Plane-wave PAW DFT, with no zero-point terms. Learned potentials proposed the structures, r²SCAN+rVV10 converged them, and any other method is a single point on those. RPBE has no dispersion term, so can put a state that dispersion binds, as it does a large adsorbed molecule, far too high. This sort missed our check against the temperatures at which chlorosilanes and TiCl₄ begin to etch fluoride powders, which tests only an order. Over 17 cases, the energy of an atom's whole removal from one flat face in r²SCAN+rVV10 put 28 of 38 like pairs (74%) in the measured order, where the mark was 75% and chance gives 50%. Those cases rest on seven slabs, and no other ligand or sort of surface was tested. With two or more ligands on the atom, one search alone can miss a far lower form. "], "members": [{"member": "CH₃", "note": "[surface] + CH₄ → [Zn with 1 CH₃] + HCl. By a learned potential, the surface with 1 CH₃ on its Zn atom and 1 Cl fewer is metastable by about 0.3 eV.", "r²SCAN+rVV10": 2.19, "HSE06-D3(BJ)": 2.21, "rev-vdW-DF2": 2.1, "RPBE": 2.14, "ωB97M-V": 2.21}, {"member": "C₂H₅", "note": "[surface] + C₂H₆ → [Zn with 1 C₂H₅] + HCl.", "r²SCAN+rVV10": 2.22, "HSE06-D3(BJ)": 2.23, "rev-vdW-DF2": 2.1, "RPBE": 2.27, "ωB97M-V": 2.22}, {"member": "HCOO", "note": "[surface] + HCOOH → [Zn with 1 HCOO] + HCl.", "r²SCAN+rVV10": 0.15, "HSE06-D3(BJ)": 0.27, "rev-vdW-DF2": 0.22, "RPBE": 0.44, "ωB97M-V": 0.19}, {"member": "I", "note": "[surface] + HI → [Zn with 1 I] + HCl.", "r²SCAN+rVV10": -0.25, "HSE06-D3(BJ)": -0.36, "rev-vdW-DF2": -0.25, "RPBE": -0.17, "ωB97M-V": -0.26}, {"member": "Me₂amd", "note": "[surface] + H(Me₂amd) → [Zn with 1 Me₂amd] + HCl. Me₂amd is N,N'-dimethylacetamidinate.", "r²SCAN+rVV10": 0.29, "HSE06-D3(BJ)": 0.35, "rev-vdW-DF2": 0.27, "RPBE": 1.02, "ωB97M-V": 0.25}, {"member": "NMe₂", "note": "[surface] + HNMe₂ → [Zn with 1 NMe₂] + HCl. NMe₂ is dimethylamide.", "r²SCAN+rVV10": 0.66, "HSE06-D3(BJ)": 0.71, "rev-vdW-DF2": 0.56, "RPBE": 1.01, "ωB97M-V": 0.6}, {"member": "OCH₃", "note": "[surface] + CH₃OH → [Zn with 1 OCH₃] + HCl.", "r²SCAN+rVV10": 0.57, "HSE06-D3(BJ)": 0.69, "rev-vdW-DF2": 0.57, "RPBE": 0.75, "ωB97M-V": 0.58}, {"member": "OH", "note": "[surface] + H₂O → [Zn with 1 OH] + HCl. With 1 OH, 1 OH lies under the surface, and no way there was calculated. So that state's energy isn't that of binding on top.", "r²SCAN+rVV10": 0.38, "HSE06-D3(BJ)": 0.5, "rev-vdW-DF2": 0.4, "RPBE": 0.35, "ωB97M-V": 0.41}, {"member": "acac", "note": "[surface] + Hacac → [Zn with 1 acac] + HCl. acac is acetylacetonate.", "r²SCAN+rVV10": 0.36, "HSE06-D3(BJ)": 0.45, "rev-vdW-DF2": 0.43, "RPBE": 1.03, "ωB97M-V": 0.23}, {"member": "tfac", "note": "[surface] + Htfac → [Zn with 1 tfac] + HCl. tfac is trifluoroacetylacetonate.", "r²SCAN+rVV10": 0.44, "HSE06-D3(BJ)": 0.56, "rev-vdW-DF2": 0.52, "RPBE": 1.14, "ωB97M-V": 0.34}], "agreement": {"margin": 0.03, "all methods but RPBE": {"on_each_member's_sign": {"agree": 10, "disagree": 0}, "on_each_pair's_order": {"agree": 40, "disagree": 1, "too_close_to_tell": 4}}, "all methods": {"on_each_member's_sign": {"agree": 10, "disagree": 0}, "on_each_pair's_order": {"agree": 32, "disagree": 8, "too_close_to_tell": 5}}, "HSE06-D3(BJ) against r²SCAN+rVV10": {"on_each_member's_sign": {"agree": 10, "disagree": 0}, "on_each_pair's_order": {"agree": 42, "disagree": 0, "too_close_to_tell": 3}, "mean_difference": 0.06, "mean_absolute_difference_as_percent_of_the_mean_size": 10.9, "mean_absolute_difference_in_changes_between_members_as_percent_of_their_mean_size": 9.2}, "rev-vdW-DF2 against r²SCAN+rVV10": {"on_each_member's_sign": {"agree": 10, "disagree": 0}, "on_each_pair's_order": {"agree": 42, "disagree": 0, "too_close_to_tell": 3}, "mean_difference": -0.009, "mean_absolute_difference_as_percent_of_the_mean_size": 7.6, "mean_absolute_difference_in_changes_between_members_as_percent_of_their_mean_size": 10.0}, "ωB97M-V against r²SCAN+rVV10": {"on_each_member's_sign": {"agree": 10, "disagree": 0}, "on_each_pair's_order": {"agree": 40, "disagree": 1, "too_close_to_tell": 4}, "mean_difference": -0.024, "mean_absolute_difference_as_percent_of_the_mean_size": 5.9, "mean_absolute_difference_in_changes_between_members_as_percent_of_their_mean_size": 7.7}, "RPBE against r²SCAN+rVV10": {"on_each_member's_sign": {"agree": 10, "disagree": 0}, "on_each_pair's_order": {"agree": 34, "disagree": 6, "too_close_to_tell": 5}, "mean_difference": 0.297, "mean_absolute_difference_as_percent_of_the_mean_size": 41.7, "mean_absolute_difference_in_changes_between_members_as_percent_of_their_mean_size": 41.4}}}, {"quantity": "the energy for the atom to leave with its ligands, in eV", "methods_and_checks": ["A model of a step in thermal atomic layer etching. Materials and reagents are varied systematically, so this pair needn't be a known or workable etch. Each value is the energy of its equation's right side less the left, so a large positive one is a very unfavourable step. What isn't in square brackets is a gas. Each gas is the one written molecule, though some would condense or form dimers, as those of Al and Ga do strongly. Plane-wave PAW DFT, with no zero-point terms. Learned potentials proposed the structures, r²SCAN+rVV10 converged them, and any other method is a single point on those. RPBE has no dispersion term, so can put a state that dispersion binds, as it does a large adsorbed molecule, far too high. This sort missed our check against the temperatures at which chlorosilanes and TiCl₄ begin to etch fluoride powders, which tests only an order. Over 17 cases, the energy of an atom's whole removal from one flat face in r²SCAN+rVV10 put 28 of 38 like pairs (74%) in the measured order, where the mark was 75% and chance gives 50%. Those cases rest on seven slabs, and no other ligand or sort of surface was tested. With two or more ligands on the atom, one search alone can miss a far lower form. "], "members": [{"member": "CH₃", "note": "[Zn with 1 CH₃] → [vacancy] + ZnCl(CH₃). By a learned potential, the surface with 1 CH₃ on its Zn atom and 1 Cl fewer is metastable by about 0.3 eV. In r²SCAN+rVV10 the vacancy can heal by 0.8 eV.", "r²SCAN+rVV10": 1.76, "HSE06-D3(BJ)": 1.77, "rev-vdW-DF2": 1.38, "RPBE": 0.3, "ωB97M-V": 1.66}, {"member": "C₂H₅", "note": "[Zn with 1 C₂H₅] → [vacancy] + ZnCl(C₂H₅). In r²SCAN+rVV10 the vacancy can heal by 0.8 eV.", "r²SCAN+rVV10": 1.83, "HSE06-D3(BJ)": 1.85, "rev-vdW-DF2": 1.46, "RPBE": 0.27, "ωB97M-V": 1.76}, {"member": "HCOO", "note": "[Zn with 1 HCOO] → [vacancy] + ZnCl(HCOO). In r²SCAN+rVV10 the vacancy can heal by 0.8 eV.", "r²SCAN+rVV10": 2.88, "HSE06-D3(BJ)": 2.86, "rev-vdW-DF2": 2.49, "RPBE": 1.3, "ωB97M-V": 2.8}, {"member": "I", "note": "[Zn with 1 I] → [vacancy] + ZnClI. In r²SCAN+rVV10 the vacancy can heal by 0.8 eV.", "r²SCAN+rVV10": 2.58, "HSE06-D3(BJ)": 2.69, "rev-vdW-DF2": 2.23, "RPBE": 1.08, "ωB97M-V": 2.51}, {"member": "Me₂amd", "note": "[Zn with 1 Me₂amd] → [vacancy] + ZnCl(Me₂amd). In r²SCAN+rVV10 the vacancy can heal by 0.8 eV.", "r²SCAN+rVV10": 2.78, "HSE06-D3(BJ)": 2.78, "rev-vdW-DF2": 2.45, "RPBE": 0.78, "ωB97M-V": 2.79}, {"member": "NMe₂", "note": "[Zn with 1 NMe₂] → [vacancy] + ZnCl(NMe₂). In r²SCAN+rVV10 the vacancy can heal by 0.8 eV.", "r²SCAN+rVV10": 3.19, "HSE06-D3(BJ)": 3.21, "rev-vdW-DF2": 2.82, "RPBE": 1.43, "ωB97M-V": 3.22}, {"member": "OCH₃", "note": "[Zn with 1 OCH₃] → [vacancy] + ZnCl(OCH₃). In r²SCAN+rVV10 the vacancy can heal by 0.8 eV.", "r²SCAN+rVV10": 3.05, "HSE06-D3(BJ)": 3.04, "rev-vdW-DF2": 2.6, "RPBE": 1.43, "ωB97M-V": 3.02}, {"member": "OH", "note": "[Zn with 1 OH] → [vacancy] + ZnCl(OH). With 1 OH, 1 OH lies under the surface, and no way there was calculated. So that state's energy isn't that of binding on top. In r²SCAN+rVV10 the vacancy can heal by 0.8 eV.", "r²SCAN+rVV10": 3.16, "HSE06-D3(BJ)": 3.15, "rev-vdW-DF2": 2.71, "RPBE": 1.74, "ωB97M-V": 3.1}, {"member": "acac", "note": "[Zn with 1 acac] → [vacancy] + ZnCl(acac). In r²SCAN+rVV10 the vacancy can heal by 0.8 eV.", "r²SCAN+rVV10": 2.29, "HSE06-D3(BJ)": 2.31, "rev-vdW-DF2": 1.98, "RPBE": 0.45, "ωB97M-V": 2.34}, {"member": "tfac", "note": "[Zn with 1 tfac] → [vacancy] + ZnCl(tfac). In r²SCAN+rVV10 the vacancy can heal by 0.8 eV.", "r²SCAN+rVV10": 2.26, "HSE06-D3(BJ)": 2.24, "rev-vdW-DF2": 1.94, "RPBE": 0.4, "ωB97M-V": 2.28}], "agreement": {"margin": 0.03, "all methods but RPBE": {"on_each_member's_sign": {"agree": 10, "disagree": 0}, "on_each_pair's_order": {"agree": 42, "disagree": 0, "too_close_to_tell": 3}}, "all methods": {"on_each_member's_sign": {"agree": 10, "disagree": 0}, "on_each_pair's_order": {"agree": 39, "disagree": 2, "too_close_to_tell": 4}}, "HSE06-D3(BJ) against r²SCAN+rVV10": {"on_each_member's_sign": {"agree": 10, "disagree": 0}, "on_each_pair's_order": {"agree": 43, "disagree": 0, "too_close_to_tell": 2}, "mean_difference": 0.012, "mean_absolute_difference_as_percent_of_the_mean_size": 0.9, "mean_absolute_difference_in_changes_between_members_as_percent_of_their_mean_size": 6.0}, "rev-vdW-DF2 against r²SCAN+rVV10": {"on_each_member's_sign": {"agree": 10, "disagree": 0}, "on_each_pair's_order": {"agree": 43, "disagree": 0, "too_close_to_tell": 2}, "mean_difference": -0.372, "mean_absolute_difference_as_percent_of_the_mean_size": 14.4, "mean_absolute_difference_in_changes_between_members_as_percent_of_their_mean_size": 9.1}, "ωB97M-V against r²SCAN+rVV10": {"on_each_member's_sign": {"agree": 10, "disagree": 0}, "on_each_pair's_order": {"agree": 42, "disagree": 0, "too_close_to_tell": 3}, "mean_difference": -0.03, "mean_absolute_difference_as_percent_of_the_mean_size": 2.0, "mean_absolute_difference_in_changes_between_members_as_percent_of_their_mean_size": 10.1}, "RPBE against r²SCAN+rVV10": {"on_each_member's_sign": {"agree": 10, "disagree": 0}, "on_each_pair's_order": {"agree": 40, "disagree": 1, "too_close_to_tell": 4}, "mean_difference": -1.66, "mean_absolute_difference_as_percent_of_the_mean_size": 64.4, "mean_absolute_difference_in_changes_between_members_as_percent_of_their_mean_size": 36.9}}}, {"quantity": "the energy of the whole removal from this site, in eV", "methods_and_checks": ["A model of a step in thermal atomic layer etching. Materials and reagents are varied systematically, so this pair needn't be a known or workable etch. Each value is the energy of its equation's right side less the left, so a large positive one is a very unfavourable step. What isn't in square brackets is a gas. Each gas is the one written molecule, though some would condense or form dimers, as those of Al and Ga do strongly. Plane-wave PAW DFT, with no zero-point terms. Learned potentials proposed the structures, r²SCAN+rVV10 converged them, and any other method is a single point on those. RPBE has no dispersion term, so can put a state that dispersion binds, as it does a large adsorbed molecule, far too high. This sort missed our check against the temperatures at which chlorosilanes and TiCl₄ begin to etch fluoride powders, which tests only an order. Over 17 cases, the energy of an atom's whole removal from one flat face in r²SCAN+rVV10 put 28 of 38 like pairs (74%) in the measured order, where the mark was 75% and chance gives 50%. Those cases rest on seven slabs, and no other ligand or sort of surface was tested. With two or more ligands on the atom, one search alone can miss a far lower form. "], "members": [{"member": "CH₃", "note": "[surface] + CH₄ → [vacancy] + ZnCl(CH₃) + HCl. In r²SCAN+rVV10 the vacancy can heal by 0.8 eV.", "r²SCAN+rVV10": 3.96, "HSE06-D3(BJ)": 3.98, "rev-vdW-DF2": 3.47, "RPBE": 2.44, "ωB97M-V": 3.87}, {"member": "C₂H₅", "note": "[surface] + C₂H₆ → [vacancy] + ZnCl(C₂H₅) + HCl. In r²SCAN+rVV10 the vacancy can heal by 0.8 eV.", "r²SCAN+rVV10": 4.05, "HSE06-D3(BJ)": 4.08, "rev-vdW-DF2": 3.56, "RPBE": 2.55, "ωB97M-V": 3.98}, {"member": "HCOO", "note": "[surface] + HCOOH → [vacancy] + ZnCl(HCOO) + HCl. In r²SCAN+rVV10 the vacancy can heal by 0.8 eV.", "r²SCAN+rVV10": 3.03, "HSE06-D3(BJ)": 3.14, "rev-vdW-DF2": 2.71, "RPBE": 1.74, "ωB97M-V": 2.99}, {"member": "I", "note": "[surface] + HI → [vacancy] + ZnClI + HCl. In r²SCAN+rVV10 the vacancy can heal by 0.8 eV.", "r²SCAN+rVV10": 2.32, "HSE06-D3(BJ)": 2.32, "rev-vdW-DF2": 1.97, "RPBE": 0.91, "ωB97M-V": 2.26}, {"member": "Me₂amd", "note": "[surface] + H(Me₂amd) → [vacancy] + ZnCl(Me₂amd) + HCl. In r²SCAN+rVV10 the vacancy can heal by 0.8 eV.", "r²SCAN+rVV10": 3.06, "HSE06-D3(BJ)": 3.13, "rev-vdW-DF2": 2.72, "RPBE": 1.8, "ωB97M-V": 3.04}, {"member": "NMe₂", "note": "[surface] + HNMe₂ → [vacancy] + ZnCl(NMe₂) + HCl. In r²SCAN+rVV10 the vacancy can heal by 0.8 eV.", "r²SCAN+rVV10": 3.85, "HSE06-D3(BJ)": 3.92, "rev-vdW-DF2": 3.38, "RPBE": 2.43, "ωB97M-V": 3.81}, {"member": "OCH₃", "note": "[surface] + CH₃OH → [vacancy] + ZnCl(OCH₃) + HCl. In r²SCAN+rVV10 the vacancy can heal by 0.8 eV.", "r²SCAN+rVV10": 3.62, "HSE06-D3(BJ)": 3.72, "rev-vdW-DF2": 3.18, "RPBE": 2.18, "ωB97M-V": 3.6}, {"member": "OH", "note": "[surface] + H₂O → [vacancy] + ZnCl(OH) + HCl. In r²SCAN+rVV10 the vacancy can heal by 0.8 eV.", "r²SCAN+rVV10": 3.55, "HSE06-D3(BJ)": 3.65, "rev-vdW-DF2": 3.11, "RPBE": 2.09, "ωB97M-V": 3.51}, {"member": "acac", "note": "[surface] + Hacac → [vacancy] + ZnCl(acac) + HCl. In r²SCAN+rVV10 the vacancy can heal by 0.8 eV.", "r²SCAN+rVV10": 2.65, "HSE06-D3(BJ)": 2.75, "rev-vdW-DF2": 2.4, "RPBE": 1.48, "ωB97M-V": 2.58}, {"member": "tfac", "note": "[surface] + Htfac → [vacancy] + ZnCl(tfac) + HCl. In r²SCAN+rVV10 the vacancy can heal by 0.8 eV.", "r²SCAN+rVV10": 2.7, "HSE06-D3(BJ)": 2.8, "rev-vdW-DF2": 2.46, "RPBE": 1.54, "ωB97M-V": 2.62}], "agreement": {"margin": 0.03, "all methods but RPBE": {"on_each_member's_sign": {"agree": 10, "disagree": 0}, "on_each_pair's_order": {"agree": 44, "disagree": 0, "too_close_to_tell": 1}}, "all methods": {"on_each_member's_sign": {"agree": 10, "disagree": 0}, "on_each_pair's_order": {"agree": 43, "disagree": 0, "too_close_to_tell": 2}}, "HSE06-D3(BJ) against r²SCAN+rVV10": {"on_each_member's_sign": {"agree": 10, "disagree": 0}, "on_each_pair's_order": {"agree": 44, "disagree": 0, "too_close_to_tell": 1}, "mean_difference": 0.07, "mean_absolute_difference_as_percent_of_the_mean_size": 2.1, "mean_absolute_difference_in_changes_between_members_as_percent_of_their_mean_size": 6.2}, "rev-vdW-DF2 against r²SCAN+rVV10": {"on_each_member's_sign": {"agree": 10, "disagree": 0}, "on_each_pair's_order": {"agree": 44, "disagree": 0, "too_close_to_tell": 1}, "mean_difference": -0.383, "mean_absolute_difference_as_percent_of_the_mean_size": 11.7, "mean_absolute_difference_in_changes_between_members_as_percent_of_their_mean_size": 15.5}, "ωB97M-V against r²SCAN+rVV10": {"on_each_member's_sign": {"agree": 10, "disagree": 0}, "on_each_pair's_order": {"agree": 44, "disagree": 0, "too_close_to_tell": 1}, "mean_difference": -0.053, "mean_absolute_difference_as_percent_of_the_mean_size": 1.6, "mean_absolute_difference_in_changes_between_members_as_percent_of_their_mean_size": 4.0}, "RPBE against r²SCAN+rVV10": {"on_each_member's_sign": {"agree": 10, "disagree": 0}, "on_each_pair's_order": {"agree": 43, "disagree": 0, "too_close_to_tell": 2}, "mean_difference": -1.36, "mean_absolute_difference_as_percent_of_the_mean_size": 41.6, "mean_absolute_difference_in_changes_between_members_as_percent_of_their_mean_size": 21.4}}}, {"quantity": "the energy of the whole removal from the bulk crystal, in eV", "methods_and_checks": ["A model of a step in thermal atomic layer etching. Materials and reagents are varied systematically, so this pair needn't be a known or workable etch. Each value is the energy of its equation's right side less the left, so a large positive one is a very unfavourable step. What isn't in square brackets is a gas. Each gas is the one written molecule, though some would condense or form dimers, as those of Al and Ga do strongly. Plane-wave PAW DFT, with no zero-point terms. Learned potentials proposed the structures, r²SCAN+rVV10 converged them, and any other method is a single point on those. RPBE has no dispersion term, so can put a state that dispersion binds, as it does a large adsorbed molecule, far too high. This sort missed our check against the temperatures at which chlorosilanes and TiCl₄ begin to etch fluoride powders, which tests only an order. Over 17 cases, the energy of an atom's whole removal from one flat face in r²SCAN+rVV10 put 28 of 38 like pairs (74%) in the measured order, where the mark was 75% and chance gives 50%. Those cases rest on seven slabs, and no other ligand or sort of surface was tested. With two or more ligands on the atom, one search alone can miss a far lower form. "], "members": [{"member": "CH₃", "note": "[Zn's share of the crystal] + CH₄ → ZnCl(CH₃) + HCl.", "r²SCAN+rVV10": 2.99, "HSE06-D3(BJ)": 2.98, "rev-vdW-DF2": 2.56, "RPBE": 1.71, "ωB97M-V": 2.92}, {"member": "C₂H₅", "note": "[Zn's share of the crystal] + C₂H₆ → ZnCl(C₂H₅) + HCl.", "r²SCAN+rVV10": 3.08, "HSE06-D3(BJ)": 3.08, "rev-vdW-DF2": 2.64, "RPBE": 1.82, "ωB97M-V": 3.03}, {"member": "HCOO", "note": "[Zn's share of the crystal] + HCOOH → ZnCl(HCOO) + HCl.", "r²SCAN+rVV10": 2.06, "HSE06-D3(BJ)": 2.14, "rev-vdW-DF2": 1.79, "RPBE": 1.01, "ωB97M-V": 2.03}, {"member": "I", "note": "[Zn's share of the crystal] + HI → ZnClI + HCl.", "r²SCAN+rVV10": 1.35, "HSE06-D3(BJ)": 1.32, "rev-vdW-DF2": 1.06, "RPBE": 0.18, "ωB97M-V": 1.3}, {"member": "Me₂amd", "note": "[Zn's share of the crystal] + H(Me₂amd) → ZnCl(Me₂amd) + HCl.", "r²SCAN+rVV10": 2.09, "HSE06-D3(BJ)": 2.12, "rev-vdW-DF2": 1.81, "RPBE": 1.07, "ωB97M-V": 2.08}, {"member": "NMe₂", "note": "[Zn's share of the crystal] + HNMe₂ → ZnCl(NMe₂) + HCl.", "r²SCAN+rVV10": 2.88, "HSE06-D3(BJ)": 2.92, "rev-vdW-DF2": 2.47, "RPBE": 1.71, "ωB97M-V": 2.86}, {"member": "OCH₃", "note": "[Zn's share of the crystal] + CH₃OH → ZnCl(OCH₃) + HCl.", "r²SCAN+rVV10": 2.65, "HSE06-D3(BJ)": 2.72, "rev-vdW-DF2": 2.26, "RPBE": 1.46, "ωB97M-V": 2.64}, {"member": "OH", "note": "[Zn's share of the crystal] + H₂O → ZnCl(OH) + HCl.", "r²SCAN+rVV10": 2.58, "HSE06-D3(BJ)": 2.64, "rev-vdW-DF2": 2.19, "RPBE": 1.36, "ωB97M-V": 2.56}, {"member": "acac", "note": "[Zn's share of the crystal] + Hacac → ZnCl(acac) + HCl.", "r²SCAN+rVV10": 1.68, "HSE06-D3(BJ)": 1.75, "rev-vdW-DF2": 1.49, "RPBE": 0.75, "ωB97M-V": 1.62}, {"member": "tfac", "note": "[Zn's share of the crystal] + Htfac → ZnCl(tfac) + HCl.", "r²SCAN+rVV10": 1.73, "HSE06-D3(BJ)": 1.8, "rev-vdW-DF2": 1.54, "RPBE": 0.81, "ωB97M-V": 1.67}], "agreement": {"margin": 0.03, "all methods but RPBE": {"on_each_member's_sign": {"agree": 10, "disagree": 0}, "on_each_pair's_order": {"agree": 44, "disagree": 0, "too_close_to_tell": 1}}, "all methods": {"on_each_member's_sign": {"agree": 10, "disagree": 0}, "on_each_pair's_order": {"agree": 43, "disagree": 0, "too_close_to_tell": 2}}, "HSE06-D3(BJ) against r²SCAN+rVV10": {"on_each_member's_sign": {"agree": 10, "disagree": 0}, "on_each_pair's_order": {"agree": 44, "disagree": 0, "too_close_to_tell": 1}, "mean_difference": 0.038, "mean_absolute_difference_as_percent_of_the_mean_size": 2.0, "mean_absolute_difference_in_changes_between_members_as_percent_of_their_mean_size": 6.2}, "rev-vdW-DF2 against r²SCAN+rVV10": {"on_each_member's_sign": {"agree": 10, "disagree": 0}, "on_each_pair's_order": {"agree": 44, "disagree": 0, "too_close_to_tell": 1}, "mean_difference": -0.328, "mean_absolute_difference_as_percent_of_the_mean_size": 14.2, "mean_absolute_difference_in_changes_between_members_as_percent_of_their_mean_size": 15.5}, "ωB97M-V against r²SCAN+rVV10": {"on_each_member's_sign": {"agree": 10, "disagree": 0}, "on_each_pair's_order": {"agree": 44, "disagree": 0, "too_close_to_tell": 1}, "mean_difference": -0.038, "mean_absolute_difference_as_percent_of_the_mean_size": 1.6, "mean_absolute_difference_in_changes_between_members_as_percent_of_their_mean_size": 3.7}, "RPBE against r²SCAN+rVV10": {"on_each_member's_sign": {"agree": 10, "disagree": 0}, "on_each_pair's_order": {"agree": 43, "disagree": 0, "too_close_to_tell": 2}, "mean_difference": -1.12, "mean_absolute_difference_as_percent_of_the_mean_size": 48.5, "mean_absolute_difference_in_changes_between_members_as_percent_of_their_mean_size": 21.3}}}]}